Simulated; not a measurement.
{"material": "amorphous B₅₈Si₂₇Al₁₅ oxide", "family": "silicate glasses and oxynitrides", "design": {"base": "B", "second": "Si", "second_percent": 27, "third": "Al", "third_percent": 15, "fourth": null, "fourth_percent": 0, "nitrogen": 0}, "nominal_atomic_percent": {"Al": 5.69, "B": 22.01, "O": 62.05, "Si": 10.25}, "method": "One cell of this glass, which learned potentials quenched from the melt and DFT then relaxed. One cell's values scatter about the glass's. Springs kept the hot anions from pairing. So fast a quench leaves more disorder than a real glass has, and the composition may really crystallise or unmix. VASP then calculated the cells in r²SCAN+rVV10 at one k-point, without spin. A cell counts as relaxed if no force is over 0.15 eV/Å. A learned potential proposes how the ions follow a strain or a field, and directions in which it slides are pinned. That can leave one cell's modulus a fifth too high. The moduli are Voigt's averages, an upper bound. Neighbours are counted within 1.32 times the cation's usual distance to its three nearest anions, and their means are over the cations. The mean bond length averages each kind of bond's median. The formation energy is from the elements' crystals and molecules, whose runs had their own cutoff and k-meshes, with no correction. The electrons' responses are plain r²SCAN's. The spectrum is of independent electrons on a finer mesh, with the empty bands raised by HSE06's shift. Tauc's line is fitted where α is 30,000 to 200,000 per cm, and no gap is given where it ends well below the cells' lowest transitions. The index is at 633 nm, from ε∞ in a finite field, with that spectrum's dispersion.", "check_against_measurements": {"summary": "Against measurements on dense films and bulk glasses of oxides and oxynitrides, this method's mean error, and its root-mean-square error in a change, were: density 1% low and 5% (45 cases); Young's modulus 18% low and 21% (29 cases); index 1% high and 3% (34 cases); dielectric constant κ 3% low and 37% (76 cases); Tauc gap 13% low and 23% (31 cases, and 1 with no value). Over amorphous materials of all sorts, they were 1% high and 2% for 50 bond lengths, and 1% high and 13% for 53 coordination numbers. No formation energy or thermal conductivity was compared.", "properties": {"density": {"bar": "met", "least_change_taken_as_resolved": "12%"}, "Young's modulus": {"bar": "missed, with an error in a change of 21% (23% among films), against a bar of 11% and 64% for predicting no change", "least_change_taken_as_resolved": "26%"}, "refractive index": {"bar": "missed, with an error in a change of 4.1% among films, against a bar of 3.5% and 19% for predicting no change", "least_change_taken_as_resolved": "7%"}, "dielectric constant κ": {"bar": "missed, with an error in a change of 37% (45% among films), against a bar of 15% and 90% for predicting no change", "least_change_taken_as_resolved": "57%"}, "Tauc gap": {"bar": "missed, with an error in a change of 23%, against a bar of 9% and 39% for predicting no change", "least_change_taken_as_resolved": "26%"}, "mean bond length": {"bar": "missed, with an error in a change of 2.7% among films, against a bar of 2% and 22% for predicting no change", "least_change_taken_as_resolved": "4%"}, "mean coordination number": {"bar": "missed, with an error in a change of 13% (15% among films), against a bar of 10% and 69% for predicting no change", "least_change_taken_as_resolved": "17%"}}}, "atoms_in_the_cell": {"Al": 6, "B": 22, "O": 62, "Si": 10}, "density_g_per_cm3": 2.048, "youngs_modulus_gpa": 29.512, "mean_coordination": 3.447, "mean_bond_length_angstrom": 1.521, "formation_energy_ev_per_atom": -2.733, "bulk_modulus_gpa": 18.215, "shear_modulus_gpa": 11.997, "failures": [], "structure_from_the_learned_potential": {"cubic_cell_side_angstrom": 11.08, "positions_angstrom": {"Al": [[5.174, 4.9, 7.522], [10.897, 7.702, 1.023], [7.123, 5.997, 10.109], [9.754, 2.617, 2.23], [8.972, 1.649, 10.77], [2.758, 6.417, 0.212]], "B": [[2.395, 4.13, 8.146], [0.468, 5.146, 10.649], [7.182, 10.083, 1.826], [8.381, 0.481, 3.3], [3.781, 4.658, 2.095], [8.936, 10.339, 5.389], [9.312, 2.463, 8.167], [5.983, 0.208, 6.405], [7.698, 4.053, 1.184], [4.016, 10.816, 5.156], [8.964, 9.544, 0.293], [6.396, 2.715, 5.94], [7.205, 3.915, 8.127], [7.544, 9.554, 7.087], [1.855, 6.054, 6.785], [7.356, 0.042, 10.246], [1.076, 8.453, 6.356], [5.592, 6.333, 4.98], [9.828, 5.692, 10.08], [10.423, 1.064, 6.469], [10.198, 4.818, 3.947], [3.577, 8.494, 9.638]], "O": [[4.431, 0.823, 1.504], [1.042, 10.388, 1.024], [3.346, 9.488, 1.872], [8.257, 10.546, 4.232], [9.548, 2.043, 6.884], [8.704, 10.722, 10.624], [1.318, 9.638, 6.997], [2.039, 7.035, 3.512], [1.42, 7.323, 7.037], [7.087, 8.616, 7.934], [6.432, 10.182, 9.98], [1.612, 7.81, 0.765], [2.907, 9.504, 10.333], [2.768, 0.591, 8.099], [3.838, 5.797, 1.376], [10.445, 1.452, 0.952], [10.661, 4.642, 9.726], [6.285, 3.375, 7.195], [9.139, 1.569, 3.449], [8.45, 3.571, 8.321], [3.368, 7.19, 9.886], [4.014, 3.425, 1.526], [1.954, 1.772, 1.398], [10.674, 7.707, 2.71], [3.736, 4.279, 8.088], [3.493, 4.726, 3.448], [10.047, 8.826, 0.051], [8.053, 9.195, 1.256], [5.975, 1.457, 5.839], [1.134, 0.961, 10.107], [7.463, 4.066, 2.528], [7.06, 10.869, 7.116], [10.531, 4.003, 2.912], [11.045, 5.773, 4.454], [5.556, 5.966, 6.276], [6.717, 3.434, 4.874], [4.556, 8.882, 8.764], [4.426, 10.791, 3.877], [6.648, 5.99, 4.172], [1.551, 5.116, 7.713], [6.516, 4.965, 8.737], [7.261, 1.365, 10.283], [5.896, 9.734, 1.982], [0.671, 1.154, 6.736], [0.474, 8.372, 5.128], [2.624, 5.702, 5.711], [4.93, 10.48, 6.141], [1.734, 5.051, 10.909], [10.628, 6.136, 0.171], [9.776, 1.878, 9.257], [8.529, 9.291, 6.198], [7.14, 4.897, 0.343], [8.675, 3.089, 0.834], [6.31, 7.492, 10.156], [4.527, 6.977, 4.4], [8.963, 4.754, 4.56], [8.767, 6.254, 9.622], [2.751, 0.096, 5.471], [1.836, 3.007, 8.656], [7.653, 0.271, 2.144], [3.548, 1.924, 10.38], [10.004, 11.078, 5.748]], "Si": [[1.875, 0.07, 6.841], [6.102, 8.772, 9.228], [0.862, 0.874, 0.601], [3.157, 6.123, 4.232], [0.474, 7.229, 3.952], [4.52, 10.512, 2.31], [2.37, 1.627, 9.29], [2.244, 9.343, 0.716], [3.516, 2.028, 0.93], [7.456, 4.604, 4.038]]}}, "structure_relaxed_by_dft": {"cubic_cell_side_angstrom": 11.068, "positions_angstrom": {"Al": [[5.101, 5.131, 7.667], [10.971, 7.766, 0.962], [7.058, 5.997, 10.304], [9.841, 2.582, 2.256], [8.975, 1.675, 10.796], [2.8, 6.436, 0.095]], "B": [[2.37, 4.194, 8.14], [0.494, 5.157, 10.617], [7.304, 10.086, 1.851], [8.569, 0.422, 3.338], [3.813, 4.64, 1.897], [8.895, 10.211, 5.478], [9.258, 2.561, 8.204], [5.89, 0.15, 6.569], [7.601, 3.927, 1.307], [4.0, 10.952, 5.002], [9.04, 9.577, 0.258], [6.332, 2.659, 6.18], [7.154, 4.097, 8.157], [7.515, 9.351, 7.128], [1.909, 6.015, 6.64], [7.367, 0.075, 10.267], [1.148, 8.475, 6.211], [5.402, 6.219, 5.13], [9.797, 5.694, 10.192], [10.319, 1.109, 6.524], [10.054, 4.808, 3.952], [3.622, 8.509, 9.528]], "O": [[4.579, 0.829, 1.273], [1.132, 10.41, 0.973], [3.468, 9.519, 1.77], [8.414, 10.443, 4.225], [9.522, 2.168, 6.918], [8.745, 10.778, 10.627], [1.366, 9.661, 6.859], [1.917, 6.917, 3.462], [1.676, 7.353, 6.771], [7.218, 8.465, 8.106], [6.479, 10.16, 10.042], [1.696, 7.833, 0.714], [2.95, 9.519, 10.231], [2.733, 0.637, 7.954], [3.91, 5.814, 1.229], [10.532, 1.504, 0.932], [10.599, 4.629, 9.78], [6.289, 3.756, 7.093], [9.36, 1.491, 3.506], [8.35, 3.632, 8.394], [3.362, 7.2, 9.73], [4.147, 3.442, 1.299], [2.088, 1.784, 1.28], [10.649, 7.794, 2.626], [3.716, 4.347, 8.178], [3.363, 4.627, 3.207], [10.123, 8.874, 11.033], [8.139, 9.196, 1.224], [5.827, 1.523, 6.647], [1.156, 0.975, 10.019], [7.236, 3.851, 2.623], [6.946, 10.623, 7.166], [10.481, 4.052, 2.901], [10.761, 5.879, 4.447], [5.272, 6.313, 6.473], [6.781, 2.89, 4.941], [4.663, 8.889, 8.722], [4.396, 11.042, 3.716], [6.417, 5.499, 4.55], [1.563, 5.207, 7.679], [6.464, 5.096, 8.852], [7.249, 1.394, 10.315], [6.008, 9.78, 2.036], [0.61, 1.179, 6.579], [0.412, 8.402, 5.055], [2.526, 5.445, 5.553], [4.916, 10.525, 5.942], [1.773, 5.06, 10.802], [10.702, 6.175, 0.188], [9.746, 1.969, 9.283], [8.424, 9.097, 6.158], [7.096, 4.817, 0.472], [8.641, 3.018, 0.958], [6.243, 7.501, 10.341], [4.441, 6.773, 4.308], [8.851, 4.545, 4.583], [8.704, 6.263, 9.835], [2.729, 0.213, 5.334], [1.785, 3.042, 8.563], [7.821, 0.269, 2.18], [3.585, 1.934, 10.191], [9.764, 11.019, 6.103]], "Si": [[1.841, 0.128, 6.692], [6.162, 8.733, 9.326], [0.942, 0.905, 0.537], [3.053, 5.962, 4.096], [0.369, 7.245, 3.896], [4.618, 10.581, 2.204], [2.357, 1.656, 9.158], [2.333, 9.367, 0.647], [3.632, 2.034, 0.748], [7.329, 4.239, 4.174]]}}, "run_times": ["melt and quench on the learned potential PET-MAD-S 1.6 (with VASP's single points, to correct its pressure), 6 runs (100 to 103 atoms): 6,449 to 7,843 s each on 4 vCPUs (AMD EPYC).", "r²SCAN+rVV10 relaxation in VASP, 6 runs (100 to 103 atoms): 244 to 1,095 s each on 16 vCPUs (AMD EPYC, Intel Xeon).", "r²SCAN response to a field in VASP, 4 runs (100 to 103 atoms): 1,225 to 1,592 s each on 16 vCPUs (AMD EPYC).", "r²SCAN response to a field in VASP (again, by damped steps, as the Born charges had missed their sum rule), 3 runs (100 to 103 atoms): 793 to 2,776 s each on 16 vCPUs (AMD EPYC, Intel Xeon).", "r²SCAN+rVV10 force constants in VASP, 4 runs (100 to 103 atoms): 430 to 1,077 s each on 16 vCPUs (AMD EPYC, Intel Xeon).", "r²SCAN+rVV10 elastic constants in VASP, 6 runs (100 to 103 atoms): 803 to 1,538 s each on 16 vCPUs (AMD EPYC, Intel Xeon).", "HSE06 levels in VASP, 4 runs (100 to 103 atoms): 80 to 134 s each on 16 vCPUs (AMD EPYC, Intel Xeon).", "r²SCAN optical spectrum in VASP, 4 runs (100 to 103 atoms): 323 to 705 s each on 16 vCPUs (AMD EPYC, Intel Xeon)."]}